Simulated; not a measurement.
{"formula": "CrGeNbO6", "space_group": "P4_2nm", "property": "piezoelectric response", "method": {"name": "r²SCAN+U (U = 1 eV on Cr), from the Berry phases and stresses of strained cells, the Born charges and the vibrations at Γ, at 0 K, with those charges from Berry phases, and with the electronic permittivity in HSE06, in its magnetic order", "program": "dft", "known_error": "In our tests of r²SCAN on three crystals like wurtzite, d₃₃ was 2 to 20% from the measured one, and a soft crystal's coefficients, or those whose electrons' and atoms' parts largely cancel, can be much further off; none of those tests was on a magnet."}, "notes": ["Perturbation theory here doesn't take r²SCAN with spin, so the electronic permittivity, on which k² and g rest in part, is HSE06's. In our tests HSE06's electronic permittivity was 5% below the measured one in MnO, and 7 to 25% below PBEsol+U's in four oxides.", "The coefficients are the independent ones of one domain, in Voigt's notation, with x along a and y in the plane of a and b. e is for a held strain, and d for a free crystal. Both change sign in the inverted crystal.", "The remaining notes are on the crystal's structure and ground state.", "In our tests on oxides, the gap in r²SCAN with a U missed measured ones by 0.5 eV on average, and was about as often too wide as too narrow.", "r²SCAN+U can choose the wrong magnetic order, or give one to a crystal that really has none."], "caution": "Some of these results are doubtful; see the notes after them.", "values": {"largest_longitudinal_e_C_per_m2": 0.98, "largest_longitudinal_d_pC_per_N": 3.7, "largest_shear_d_pC_per_N": 8.6, "size_of_hydrostatic_d_pC_per_N": 1.9, "largest_longitudinal_g_mV_m_per_N": 18.9, "largest_thickness_coupling_k2_percent": 1.4, "largest_shear_thickness_coupling_k2_percent": 4.1, "largest_clamped_film_e31f_C_per_m2": 1.15, "largest_harvesting_figure_GPa": 6.8, "e_C_per_m2": {"e15": 0.98, "e31": 0.57, "e33": 0.03}, "d_pC_per_N": {"d15": 8.6, "d31": 1.4, "d33": -0.8}, "elastic_constants_GPa": {"C11": 305, "C12": 200, "C13": 157, "C33": 493, "C44": 114, "C66": 234}}, "structure": {"cell": {"a": 4.577, "c": 8.903}, "sites": [["Cr", "2a", 0, 0, 0], ["Ge", "2a", 0, 0, 0.3323], ["Nb", "2a", 0, 0, 0.6701], ["O", "4c", 0.1901, 0.1901, 0.1723], ["O", "4c", 0.1913, 0.1913, 0.4929], ["O", "4c", 0.2053, 0.2053, 0.8294]], "relaxed_in": "r²SCAN+U (U = 1 eV on Cr)", "starting_structure": "a calculated one from the Alexandria database"}, "ground_state": {"method": "r²SCAN+U", "program": "dft", "energy_above_hull_meV_per_atom": 22, "magnetic_order": "antiferromagnetic"}, "notes_on_the_results": {"notes": ["The longitudinal e is largest in size along any direction 55° from c, at +0.98 C/m². Of that, +0.05 comes from the electrons with the atoms held, and +0.93 from the atoms' shifts.", "A plate's most nearly longitudinal thickness vibration has a coupling k² of up to 1.4%, with the plate's normal along (x, y, z) = (0.86, 0.00, 0.51). Along it, the static permittivity with the cell held is 21.5, and the stiffness against stretching is 348 GPa. A shear thickness vibration's k² is up to 4.1%, with the normal along any direction normal to c. Its motion is along (x, y, z) = (0.00, 0.00, 1.00) if the normal lies along x, with an e of 0.98 C/m² in size and a stiffness at zero field of 114 GPa. The static permittivity along that normal is 22.2.", "In a film that its substrate holds in the plane, the transverse coefficient e₃₁,f, which is the charge on its faces for a stretch in the plane, is up to 1.15 C/m² in size, with the film's normal along (x, y, z) = (0.88, 0.00, 0.47). With that normal, e₃₁,f is −1.15 C/m² for a stretch along (x, y, z) = (−0.47, 0.00, 0.88), against −0.16 for one across that. Of the −1.15, −0.11 comes from the electrons with the atoms held, and −1.04 from the atoms' shifts. The harvesting figure e₃₁,f²/ε is up to 6.8 GPa, with the normal along any direction 61° from c, where the film's relative permittivity is 21.9.", "In size, the largest longitudinal d is 3.7 pC/N, along any direction 56° from c. The largest voltage coefficient g of a plate with electrodes on its faces, which is d over the free crystal's permittivity, both along its normal, is 18.9 mV m/N, along any direction 55° from c. The largest shear coefficient of any cut is 8.6 pC/N in size, with the field along any direction normal to c, and the shear in a plane that contains the field. The hydrostatic coefficient, which is the polarisation that an equal pressure on all sides gives, is 1.9 pC/N in size. For a field along the polar axis, in whichever sense gives the larger result, the least of the three principal strain coefficients is −0.8 pC/N. That is no further from zero than its error of 0.8 pC/N, so its sign isn't settled.", "For comparison, the crystal was relaxed again and calculated wholly in PBEsol, with a U of 2.8 eV on Cr. Its volume there is 0.1% smaller. Its gap on the k-mesh is then 1.77 eV. That gives a largest longitudinal e of 0.97 C/m² and d of 4.0 pC/N. That relaxation, and any run in PBEsol with phonons or Berry phases, count in this record's times, but not in its values."]}, "run_times": {"this_property": ["r²SCAN+U finite-difference Γ-point phonons with their ground state (18 atoms, 72 k-points, spin-polarised): 3.9 min on 16 vCPUs (AMD EPYC).", "r²SCAN+U single point with Berry-phase polarisation, 24 runs (18 atoms, spin-polarised): from 14 s to 38 s (both of those: 196 k-points) on 16 vCPUs, summing to 9.1 min.", "r²SCAN+U single point with Berry-phase polarisation, 3 runs (18 atoms, 108 k-points, spin-polarised): 40 to 41 s each on 4 vCPUs (Intel Xeon), summing to 2.0 min.", "HSE06 single point (18 atoms, 32 k-points, spin-polarised): 31 s on 16 vCPUs (AMD EPYC).", "HSE06 DFPT permittivity and Born charges with their ground state (18 atoms, 32 k-points, further k-points of its own for the field's response, spin-polarised): 2.8 min on 32 vCPUs (AMD EPYC).", "PBEsol+U single point, 2 runs (18 atoms, spin-polarised): 17 s (75 k-points) and 26 s (192 k-points) on 4 vCPUs (AMD EPYC).", "PBEsol+U relaxation (18 atoms, 75 k-points, spin-polarised, 5 steps): 11 s on 16 vCPUs (AMD EPYC).", "PBEsol+U single point with band energies, 2 runs (18 atoms, 192 k-points, spin-polarised): 19 s (bands at 49 k-points) and 22 s (bands at 86 k-points) on 16 vCPUs (AMD EPYC).", "PBEsol+U DFPT Γ-point phonons, permittivity and Born charges with their ground state (18 atoms, 72 k-points, further k-points of its own for the field's response, spin-polarised): 92 s on 16 vCPUs (AMD EPYC).", "PBEsol+U single point with Berry-phase polarisation, 3 runs (18 atoms, 196 k-points, spin-polarised): 35 to 37 s each on 4 vCPUs (Intel Xeon), summing to 1.8 min.", "PBEsol+U single point with Berry-phase polarisation, 2 runs (18 atoms, 196 k-points, spin-polarised): 23 to 28 s each on 16 vCPUs (AMD EPYC).", "Together these used 6.2 vCPU-hours."]}}